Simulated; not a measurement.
{"formula": "La3RuGa", "space_group": "Pnma", "property": "electric field gradients and quadrupole couplings", "method": {"name": "r²SCAN", "program": "dft", "known_error": "In our tests on 74 crystals, 83 quadrupole couplings of various elements lay typically 10% from the measured ones, and within 25% four times in five, though small ones can be far off."}, "notes": ["The gradients are for atoms at rest. Vzz is the tensor's principal value of largest size. A coupling is the size of eQVzz/h, for the isotope's tabulated quadrupole moment Q (Stone, IAEA, INDC(NDS)-0833, 2021). A site's number counts its element's sites in the structure's order.", "At La1, La2, La3 and Ru, a coarser mesh of k-points may change the gradient by up to a quarter, or by 0.04 × 10²¹ V/m² where it is small."], "caution": "Some of these results are doubtful; see the notes after them.", "values": {"sites": {"La1": {"Vzz_1e21_V_per_m2": -5.16, "asymmetry": 0.86, "isotope": "139La", "quadrupole_coupling_size_MHz": 25.7, "highest_NQR_line_MHz": 5.07}, "La2": {"Vzz_1e21_V_per_m2": 22.0, "asymmetry": 0.11, "isotope": "139La", "quadrupole_coupling_size_MHz": 110, "highest_NQR_line_MHz": 23.5}, "La3": {"Vzz_1e21_V_per_m2": 9.76, "asymmetry": 0.03, "isotope": "139La", "quadrupole_coupling_size_MHz": 48.6, "highest_NQR_line_MHz": 10.4}, "Ru": {"Vzz_1e21_V_per_m2": -14.0, "asymmetry": 1.0, "isotope": "101Ru", "quadrupole_coupling_size_MHz": 156, "highest_NQR_line_MHz": 41.2}, "Ga": {"Vzz_1e21_V_per_m2": 2.31, "asymmetry": 0.58, "Vzz_axis": "along its bonds to La and Ru", "isotope": "69Ga", "quadrupole_coupling_size_MHz": 9.56, "highest_NQR_line_MHz": 5.04}}}, "structure": {"cell": {"a": 8.732, "b": 5.024, "c": 12.912}, "sites": [["La", "4c", 0.0128, 0.25, 0.1189], ["La", "4c", 0.1714, 0.25, 0.7162], ["La", "4c", 0.3711, 0.25, 0.9962], ["Ru", "4c", 0.2872, 0.25, 0.5415], ["Ga", "4c", 0.1504, 0.25, 0.3444]], "relaxed_in": "r²SCAN", "starting_structure": "a guess, made by putting other elements into another crystal's structure, and relaxing or resizing it with learned potentials"}, "ground_state": {"method": "r²SCAN", "program": "dft", "energy_above_hull_meV_per_atom": 0, "magnetic_order": "none"}, "notes_on_the_results": {"notes": ["By Löwdin's projections, Ga's p orbital along the axis of Vzz holds 0.74 electrons, and the two across it 0.83 each on average. These counts move charge from anions to cations, so they compare only between sites with like neighbours, and to about 0.03 electron. In our tests an imbalance of under 0.2 electron followed the gradient poorly.", "Where the asymmetry is near 1, Vzz's sign and axis say little."]}, "run_times": {"this_property": ["r²SCAN single point with electric field gradients, 2 runs (20 atoms): 32 s (168 k-points) and 51 s (336 k-points) on 16 vCPUs (Intel Xeon).", "r²SCAN single point (20 atoms, 168 k-points): 29 s on 16 vCPUs (AMD EPYC).", "Together these used 30 vCPU-minutes."]}}